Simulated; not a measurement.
{"formula": "La6BiAs3P2", "space_group": "C2/m", "property": "Bader charges", "method": {"name": "r²SCAN+rVV10, with Bader's analysis of the density", "program": "our DFT code", "known_error": "In our tests on over 100 crystals, our DFT code's and VASP's mean charges of an element differed by 0.01 e in the median, and by about 0.3 e at most, in perchlorates, where our DFT code's match a calculation with all the electrons."}, "notes": ["Sites are numbered by element in the order of the structure's list, and are given only where an element's atoms differ by 0.05 e or more.", "A Bader charge is not an oxidation state: in a salt it's usually smaller, and in an alloy it also counts how the atoms share the space.", "Our own script averages the atoms' charges, and gives any maximum of the density on a bond between two like atoms of a non-metal or metalloid to those atoms.", "Electrons between the atoms, as in an electride, count as an atom's unless the density has a maximum there.", "The values leave out spin–orbit coupling."], "structure": {"cell": {"a": 19.126, "b": 4.384, "c": 8.804, "beta": 103.16}, "sites": [["La", "4i", 0.1689, 0, 0.5803], ["La", "4i", 0.1726, 0, 0.0913], ["La", "4i", 0.4976, 0, 0.7347], ["Bi", "2a", 0, 0, 0], ["As", "2c", 0, 0, 0.5], ["As", "4i", 0.3347, 0, 0.1688], ["P", "4i", 0.3318, 0, 0.6639]], "relaxed_in": "r²SCAN+rVV10", "starting_structure": "a calculated one from the Alexandria database"}, "values": {"mean_charges_e": {"La": 1.67, "Bi": -1.46, "As": -1.68, "P": -1.75}, "charges_of_unlike_sites_e": {"La1": 1.71, "La2": 1.67, "La3": 1.62}, "mean_basin_volumes_Å3": {"La": 23.2, "Bi": 42.3, "As": 36.2, "P": 34.8}}, "ground_state": {"method": "r²SCAN+rVV10", "program": "our DFT code", "energy_above_hull_meV_per_atom": 34, "magnetic_order": "none"}, "notes_on_the_results": {"notes": ["The remaining notes are on the crystal's structure and ground state.", "Spin–orbit coupling takes the ground state's density of states at the Fermi level from 0.05 to 0.08 per eV per atom."]}, "run_times": {"this_property": ["Our DFT code, r²SCAN+rVV10 single point with Bader charges (12 atoms, 288 k-points): 30 s on 16 vCPUs (AMD EPYC)."]}}